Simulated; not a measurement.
{"formula": "Ta2Ni3S8", "space_group": "Pbam", "property": "Seebeck coefficient against doping and temperature", "of": {"carriers": "electrons"}, "method": {"name": "Boltzmann equation at a constant relaxation time, on HSE06's bands with spin–orbit coupling, as our own script fitted them to its levels and r²SCAN's", "program": "The DFT code and BoltzTraP2 26.3.1", "known_error": "In our tests on 16 doped crystals with gaps under 1 eV in r²SCAN, it missed 66 measured coefficients by 20 μV/K in the median, and nine in ten by under 70."}, "notes": ["BoltzTraP2 interpolated the bands from 267 k-points that symmetry leaves distinct, and misses further points near the edges by about 2 meV.", "Each mass is that of one parabolic band with as many electrons and the same conductivity or Seebeck coefficient. Those are of the electrons alone, and count the undoped crystal's own among them.", "The values without an axis are for grains of all orientations side by side.", "While one sign of carrier conducts, the coefficient depends on how the relaxation time changes with energy, and not on its length. The second set of values has scattering in proportion to the density of states, which in doped crystals missed measurements by more, nearly always falling short, and sometimes had the wrong sign.", "The highest power factor is sought among the dopings of 10¹⁷ to 10²¹ per cm³ that give the coefficient the carriers' own sign, and leave the Fermi level within 0.5 eV of the gap.", "Doping only moves the Fermi level in the static crystal's bands, which is crude at 10²¹ per cm³. Phonon drag and polarons are left out, and whether the crystal can be so doped or so heated isn't calculated."], "caution": "Some of these results are doubtful; see the notes after them.", "values": {"net_doping_per_cm3": [1e+18, 1e+19, 1e+20, 1e+21], "seebeck_coefficient_microvolt_per_K": {"300 K": [-543, -348, -172, -35], "600 K": [-637, -440, -246, -69], "900 K": [-600, -481, -285, -98]}, "seebeck_coefficient_with_scattering_by_density_of_states_microvolt_per_K": {"300 K": [-470, -276, -112, -42], "600 K": [-589, -392, -210, -69], "900 K": [-611, -452, -261, -87]}, "seebeck_coefficient_by_axis_microvolt_per_K": {"a": {"300 K": [-582, -386, -205, -56], "600 K": [-676, -478, -282, -96], "900 K": [-562, -518, -322, -126]}, "b": {"300 K": [-526, -330, -153, -41], "600 K": [-620, -423, -231, -76], "900 K": [-473, -473, -281, -114]}, "c": {"300 K": [-542, -346, -171, -30], "600 K": [-635, -437, -243, -64], "900 K": [-620, -476, -280, -91]}}, "conductivity_over_relaxation_time_1e18_per_ohm_m_s": {"300 K": [0.039, 0.39, 3.7, 31], "600 K": [0.036, 0.36, 3.5, 31], "900 K": [0.041, 0.34, 3.3, 30]}, "conductivity_over_relaxation_time_by_axis_1e18_per_ohm_m_s": {"a": {"300 K": [0.008, 0.081, 0.89, 12], "600 K": [0.0099, 0.099, 1.0, 13], "900 K": [0.014, 0.11, 1.1, 14]}, "b": {"300 K": [0.012, 0.12, 1.1, 6.9], "600 K": [0.0094, 0.094, 0.89, 7.1], "900 K": [0.011, 0.084, 0.81, 7.3]}, "c": {"300 K": [0.098, 0.98, 9.3, 75], "600 K": [0.088, 0.87, 8.5, 72], "900 K": [0.096, 0.81, 8.0, 70]}}, "undoped_seebeck_coefficient_microvolt_per_K": {"600 K": -441, "900 K": -361}, "undoped_seebeck_coefficient_with_scattering_by_density_of_states_microvolt_per_K": {"600 K": -741, "900 K": -542}, "undoped_seebeck_coefficient_by_axis_microvolt_per_K": {"a": {"600 K": 110, "900 K": -121}, "b": {"600 K": 196, "900 K": 26}, "c": {"600 K": -695, "900 K": -478}}, "undoped_conductivity_over_relaxation_time_1e18_per_ohm_m_s": {"600 K": 0.00036, "900 K": 0.019}, "undoped_conductivity_over_relaxation_time_by_axis_1e18_per_ohm_m_s": {"a": {"600 K": 0.00016, "900 K": 0.0084}, "b": {"600 K": 0.00016, "900 K": 0.0074}, "c": {"600 K": 0.00076, "900 K": 0.042}}, "undoped_carriers_of_each_sign_per_cm3": {"600 K": 7300000000000000.0, "900 K": 4.3e+17}, "fermi_level_above_the_conduction_band_bottom_eV": {"300 K": [-0.1, -0.03, 0.04, 0.22], "600 K": [-0.25, -0.13, 0.0, 0.22], "900 K": [-0.42, -0.25, -0.06, 0.21]}, "conductivity_mass_in_electron_masses": {"300 K": [0.71, 0.72, 0.75, 0.9], "600 K": [0.79, 0.79, 0.81, 0.92], "900 K": [0.84, 0.84, 0.85, 0.94]}, "seebeck_mass_in_electron_masses": {"300 K": [1.5, 1.5, 1.6, 1.2], "600 K": [1.5, 1.5, 1.5, 1.2], "900 K": [1.4, 1.4, 1.4, 1.2]}, "highest_power_factor_over_relaxation_time_1e10_W_per_m_K2_s": {"300 K": 12, "600 K": 25, "900 K": 37}, "doping_at_that_power_factor_per_cm3": {"300 K": 2e+20, "600 K": 3e+20, "900 K": 4e+20}, "seebeck_coefficient_at_that_power_factor_microvolt_per_K": {"300 K": -126, "600 K": -164, "900 K": -170}, "gap_of_these_bands_eV": 1.08}, "structure": {"cell": {"a": 10.36, "b": 14.264, "c": 3.327}, "sites": [["Ni", "2a", 0, 0, 0], ["Ni", "4g", 0.1484, 0.2681, 0], ["Ta", "4h", 0.1888, 0.8742, 0.5], ["S", "4g", 0.015, 0.8455, 0], ["S", "4g", 0.2122, -0.0002, 0], ["S", "4h", 0.0788, 0.3604, 0.5], ["S", "4h", 0.2321, 0.7086, 0.5]], "relaxed_in": "r²SCAN", "starting_structure": "a measured one from the Crystallography Open Database"}, "ground_state": {"method": "r²SCAN", "program": "dft", "energy_above_hull_meV_per_atom": 0, "magnetic_order": "none"}, "notes_on_the_results": {"notes": ["The bands are r²SCAN's, corrected by a fit to HSE06's own levels at 60 k-points. Near the edges the fit misses a point that is left out of it by about 28 meV, on average.", "The bands have a gap of 1.08 eV, against a gap of 0.70 eV in r²SCAN with spin–orbit coupling.", "Within 0.3 eV of their bottom, the conduction bands have minima at the zone-boundary point k = (0, 0, 0.5) (one valley) and at Γ (one valley, 0.06 eV higher). Here k is in the reciprocal axes of the conventional cell. Near the valence band's top the fit misses one of HSE06's own levels by 72 meV. Valleys with a barrier of under 15 meV between them count as one.", "The undoped crystal's own electrons and holes change the coefficient by 10 μV/K or more up to 10¹⁸ per cm³ at 900 K, and the second set's often at heavier doping and lower temperature too. Those values hang on the gap, and on giving electrons and holes the same relaxation time.", "The undoped values hang on the gap, and the coefficient above all on the assumption that electrons and holes have the same relaxation time. At 600 K they hold only for a perfect crystal, since a real one's defects can outnumber so few carriers. At 600 K the coefficient can be tens of μV/K off, since the sums count no state over 18 kT from the Fermi level. At 300 K the gap is too wide for the sums to give them.", "The remaining notes are on the crystal's structure and ground state.", "At its size, the gap in r²SCAN is typically 20 to 40% too narrow, by our tests, and can be under half the real one."]}, "run_times": {"this_property": ["r²SCAN+SOC single point with band energies, 10 runs (26 atoms, 40 k-points): from 25 s (bands at 6 k-points) to 1.9 min (bands at 24 k-points) on 16 vCPUs, summing to 11 min.", "Gaussian-process model of a hybrid's correction to the bands, 5 runs: 1 to 4 s each on 4 vCPUs (AMD EPYC), summing to 13 s.", "HSE06+SOC single point with band energies, 9 runs (26 atoms, 10 k-points, bands at 6 k-points, light settings): 94 s to 2.6 min each on 32 vCPUs (AMD EPYC), summing to 17 min.", "BoltzTraP2, band interpolation and Boltzmann transport (26 atoms, 24 bands, 267 irreducible k-points): 5 s on 4 vCPUs (AMD EPYC).", "BoltzTraP2, band interpolation and search for valleys (26 atoms, 24 bands, 267 irreducible k-points): 3 s on 4 vCPUs (AMD EPYC).", "Together these used 12 vCPU-hours."]}}